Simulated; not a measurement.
{"series": "Quadrupole couplings: pairs of H in oxygen vacancies in amorphous In–Zn oxide (In:Zn = 5:1)", "what_changes": "the site", "about": "These values are gathered from the members' own records, and the series may have further members that aren't given here. A pair of members is compared in the methods that have both. The methods disagree on it if two put it in opposite orders, each by more than any stated margin, and it's otherwise too close to tell if one is within that margin. Signs are counted likewise. A percentage is null where the mean size is within the margin. Agreement between methods doesn't show that they're right.", "quantities": [{"quantity": "the size of ²H's C_Q at an H on metal at charge 0, in MHz", "methods_and_checks": ["Plane-wave PAW DFT in VASP 6.6.1, with the potentials In_d, Ga_d_GW, Zn, O and H, at 450 eV, in a periodic amorphous cell of about 72 metal atoms, made self-consistent at the one k-point (¼, ¼, ¼). Each run begins with a rough one in PBEsol, which in a charged cell gives a BRMIX warning, as it starts from neutral atoms. Every run is a single point at a structure that r²SCAN relaxed in our DFT code, in a cell that a learned potential had quenched. A defect's structure is a minimum from a search about one site. It needn't be the lowest there, nor its charge the stable one. The cell has one defect for about 100 O, and a uniform background cancels any charge. Its O are matched to the perfect film's by the least movement, which also names any vacant site, and a distance from the defect is from the nearest of that site and its H. r²SCAN and LAK are meta-GGAs, and HSE06 is a screened hybrid. A quadrupole coupling, as NMR sees it, is C_Q = eQV_zz/h, where V_zz is the largest principal value in size of the electric field gradient at the nucleus, with the atoms at rest and no spin. η is that tensor's asymmetry, from 0 to 1, and near 1 the sign of C_Q means little. Q is 2.85783 for ²H, −25.58 for ¹⁷O, 772 for ¹¹⁵In, 107 for ⁷¹Ga and 122 for ⁶⁷Zn, in mb (Pyykkö, Mol. Phys. 116, 1328, 2018), the last good to 8%. The cores are frozen, so their polarisation is left out. The atoms described are any H, any hydroxyl's O, the nearest metal to any H on metal and, where electrons are trapped, the nearby metal or pair of metals whose spheres gain most s electrons in r²SCAN. Beside an H, those must also match the metals that hold the electrons in our DFT code. If that leaves no O or no metal, the most changed one is added, which is that within 4 Å whose 1s level the defect moves most, up or down. In, Ga and Zn count as bonded to O within 2.65, 2.35 and 2.5 Å, and to H within 2.45, 2.2 and 2.25, and H to O within 1.3. Against PySCF's r²SCAN with all electrons in 11 small molecules, the gradients at In, Ga and Zn were on average 10 to 12% too small with the usual potentials, and 2 to 4% with semicore ones, which free the next s and p shells. With either they were about 4% too small at O, and 3% too large at H. In four cells of amorphous InGaZnO₄, semicore potentials raised In's by 10%, Ga's by 9% and Zn's by 4%. No value here is corrected for that. In five defects' cells with the usual potentials, a cutoff of 600 eV or four k-points moved an element's in r²SCAN by under 1% on average. No larger cell was tried, and no second code has repeated a film. Against seven measured couplings of Zn, Ga and O in crystalline oxides and hydroxides, r²SCAN's median miss was 20%, which misses our bar of 15%, LAK's 20% and HSE06's 18%. r²SCAN's were 20 to 26% too small at three Ga, 43% at the one Zn, and up to 17% too large at three O. With semicore potentials, which we tried afterwards, its median miss was 18%. We found none at In or H, or in a film."], "members": [{"member": "cell 1, site 151, H 173 (InZn)", "r²SCAN": 0.037, "LAK": 0.039, "HSE06": 0.038}, {"member": "cell 1, site 151, H 174 (InZn)", "r²SCAN": 0.051, "LAK": 0.053, "HSE06": 0.054}, {"member": "cell 2, site 81, H 173 (In3)", "r²SCAN": 0.045, "LAK": 0.047, "HSE06": 0.046}, {"member": "cell 2, site 81, H 174 (In3)", "r²SCAN": 0.026, "LAK": 0.027, "HSE06": 0.026}, {"member": "cell 3, site 164, H 173 (In2)", "note": "Its form relaxes to another structure in HSE06.", "r²SCAN": 0.046, "LAK": 0.048, "HSE06": 0.046}, {"member": "cell 3, site 164, H 174 (InZn)", "note": "Its form relaxes to another structure in HSE06.", "r²SCAN": 0.039, "LAK": 0.04, "HSE06": 0.042}, {"member": "cell 4, site 76, H 173 (In2)", "r²SCAN": 0.056, "LAK": 0.059, "HSE06": 0.057}, {"member": "cell 4, site 76, H 174 (In2)", "r²SCAN": 0.071, "LAK": 0.074, "HSE06": 0.073}, {"member": "cell 5, site 113, H 173 (In3)", "r²SCAN": 0.052, "LAK": 0.054, "HSE06": 0.054}, {"member": "cell 5, site 113, H 174 (InZn)", "r²SCAN": 0.045, "LAK": 0.047, "HSE06": 0.046}, {"member": "cell 6, site 100, H 173 (In2)", "note": "Its form leaves a lasting rearrangement of the film.", "r²SCAN": 0.074, "LAK": 0.077, "HSE06": 0.076}, {"member": "cell 6, site 100, H 174 (InZn)", "note": "Its form leaves a lasting rearrangement of the film.", "r²SCAN": 0.058, "LAK": 0.06, "HSE06": 0.059}, {"member": "cell 7, site 101, H 173 (In2)", "r²SCAN": 0.069, "LAK": 0.072, "HSE06": 0.072}, {"member": "cell 7, site 101, H 174 (In)", "r²SCAN": 0.038, "LAK": 0.04, "HSE06": 0.039}, {"member": "cell 7, site 101, from a later search, H 173 (In)", "note": "Its form leaves a lasting rearrangement of the film.", "r²SCAN": 0.037, "LAK": 0.039, "HSE06": 0.038}, {"member": "cell 7, site 101, from a later search, H 174 (In2)", "note": "Its form leaves a lasting rearrangement of the film.", "r²SCAN": 0.068, "LAK": 0.071, "HSE06": 0.07}], "agreement": {"margin": 0.002, "all methods": {"on_each_member's_sign": {"agree": 16, "disagree": 0}, "on_each_pair's_order": {"agree": 107, "disagree": 0, "too_close_to_tell": 13}}, "LAK against r²SCAN": {"on_each_member's_sign": {"agree": 16, "disagree": 0}, "on_each_pair's_order": {"agree": 107, "disagree": 0, "too_close_to_tell": 13}, "mean_difference": 0.00219, "mean_absolute_difference_as_percent_of_the_mean_size": 4.3, "mean_absolute_difference_in_changes_between_members_as_percent_of_their_mean_size": 4.2}, "HSE06 against r²SCAN": {"on_each_member's_sign": {"agree": 16, "disagree": 0}, "on_each_pair's_order": {"agree": 107, "disagree": 0, "too_close_to_tell": 13}, "mean_difference": 0.0015, "mean_absolute_difference_as_percent_of_the_mean_size": 3.0, "mean_absolute_difference_in_changes_between_members_as_percent_of_their_mean_size": 6.5}}}, {"quantity": "the size of ²H's C_Q at an H on metal at charge +2, in MHz", "methods_and_checks": ["Plane-wave PAW DFT in VASP 6.6.1, with the potentials In_d, Ga_d_GW, Zn, O and H, at 450 eV, in a periodic amorphous cell of about 72 metal atoms, made self-consistent at the one k-point (¼, ¼, ¼). Each run begins with a rough one in PBEsol, which in a charged cell gives a BRMIX warning, as it starts from neutral atoms. Every run is a single point at a structure that r²SCAN relaxed in our DFT code, in a cell that a learned potential had quenched. A defect's structure is a minimum from a search about one site. It needn't be the lowest there, nor its charge the stable one. The cell has one defect for about 100 O, and a uniform background cancels any charge. Its O are matched to the perfect film's by the least movement, which also names any vacant site, and a distance from the defect is from the nearest of that site and its H. r²SCAN and LAK are meta-GGAs, and HSE06 is a screened hybrid. A quadrupole coupling, as NMR sees it, is C_Q = eQV_zz/h, where V_zz is the largest principal value in size of the electric field gradient at the nucleus, with the atoms at rest and no spin. η is that tensor's asymmetry, from 0 to 1, and near 1 the sign of C_Q means little. Q is 2.85783 for ²H, −25.58 for ¹⁷O, 772 for ¹¹⁵In, 107 for ⁷¹Ga and 122 for ⁶⁷Zn, in mb (Pyykkö, Mol. Phys. 116, 1328, 2018), the last good to 8%. The cores are frozen, so their polarisation is left out. The atoms described are any H, any hydroxyl's O, the nearest metal to any H on metal and, where electrons are trapped, the nearby metal or pair of metals whose spheres gain most s electrons in r²SCAN. Beside an H, those must also match the metals that hold the electrons in our DFT code. If that leaves no O or no metal, the most changed one is added, which is that within 4 Å whose 1s level the defect moves most, up or down. In, Ga and Zn count as bonded to O within 2.65, 2.35 and 2.5 Å, and to H within 2.45, 2.2 and 2.25, and H to O within 1.3. Against PySCF's r²SCAN with all electrons in 11 small molecules, the gradients at In, Ga and Zn were on average 10 to 12% too small with the usual potentials, and 2 to 4% with semicore ones, which free the next s and p shells. With either they were about 4% too small at O, and 3% too large at H. In four cells of amorphous InGaZnO₄, semicore potentials raised In's by 10%, Ga's by 9% and Zn's by 4%. No value here is corrected for that. In five defects' cells with the usual potentials, a cutoff of 600 eV or four k-points moved an element's in r²SCAN by under 1% on average. No larger cell was tried, and no second code has repeated a film. Against seven measured couplings of Zn, Ga and O in crystalline oxides and hydroxides, r²SCAN's median miss was 20%, which misses our bar of 15%, LAK's 20% and HSE06's 18%. r²SCAN's were 20 to 26% too small at three Ga, 43% at the one Zn, and up to 17% too large at three O. With semicore potentials, which we tried afterwards, its median miss was 18%. We found none at In or H, or in a film."], "members": [{"member": "cell 1, site 151, H 173 (InZn)", "r²SCAN": 0.044, "LAK": 0.045, "HSE06": 0.046}, {"member": "cell 2, site 81, H 173 (In3)", "note": "Its form leaves a lasting rearrangement of the film.", "r²SCAN": 0.05, "LAK": 0.052, "HSE06": 0.052}, {"member": "cell 3, site 164, H 173 (InZn)", "r²SCAN": 0.041, "LAK": 0.042, "HSE06": 0.042}, {"member": "cell 4, site 76, H 173 (In2)", "r²SCAN": 0.055, "LAK": 0.057, "HSE06": 0.056}, {"member": "cell 5, site 113, H 173 (In2)", "r²SCAN": 0.061, "LAK": 0.064, "HSE06": 0.063}, {"member": "cell 6, site 100, H 173 (InZn)", "r²SCAN": 0.067, "LAK": 0.069, "HSE06": 0.069}, {"member": "cell 7, site 101, H 173 (In2)", "r²SCAN": 0.049, "LAK": 0.051, "HSE06": 0.05}], "agreement": {"margin": 0.002, "all methods": {"on_each_member's_sign": {"agree": 7, "disagree": 0}, "on_each_pair's_order": {"agree": 20, "disagree": 0, "too_close_to_tell": 1}}, "LAK against r²SCAN": {"on_each_member's_sign": {"agree": 7, "disagree": 0}, "on_each_pair's_order": {"agree": 20, "disagree": 0, "too_close_to_tell": 1}, "mean_difference": 0.00186, "mean_absolute_difference_as_percent_of_the_mean_size": 3.5, "mean_absolute_difference_in_changes_between_members_as_percent_of_their_mean_size": 6.8}, "HSE06 against r²SCAN": {"on_each_member's_sign": {"agree": 7, "disagree": 0}, "on_each_pair's_order": {"agree": 20, "disagree": 0, "too_close_to_tell": 1}, "mean_difference": 0.00157, "mean_absolute_difference_as_percent_of_the_mean_size": 3.0, "mean_absolute_difference_in_changes_between_members_as_percent_of_their_mean_size": 5.1}}}, {"quantity": "the size of ²H's C_Q at a hydroxyl's H at charge +2, in MHz", "methods_and_checks": ["Plane-wave PAW DFT in VASP 6.6.1, with the potentials In_d, Ga_d_GW, Zn, O and H, at 450 eV, in a periodic amorphous cell of about 72 metal atoms, made self-consistent at the one k-point (¼, ¼, ¼). Each run begins with a rough one in PBEsol, which in a charged cell gives a BRMIX warning, as it starts from neutral atoms. Every run is a single point at a structure that r²SCAN relaxed in our DFT code, in a cell that a learned potential had quenched. A defect's structure is a minimum from a search about one site. It needn't be the lowest there, nor its charge the stable one. The cell has one defect for about 100 O, and a uniform background cancels any charge. Its O are matched to the perfect film's by the least movement, which also names any vacant site, and a distance from the defect is from the nearest of that site and its H. r²SCAN and LAK are meta-GGAs, and HSE06 is a screened hybrid. A quadrupole coupling, as NMR sees it, is C_Q = eQV_zz/h, where V_zz is the largest principal value in size of the electric field gradient at the nucleus, with the atoms at rest and no spin. η is that tensor's asymmetry, from 0 to 1, and near 1 the sign of C_Q means little. Q is 2.85783 for ²H, −25.58 for ¹⁷O, 772 for ¹¹⁵In, 107 for ⁷¹Ga and 122 for ⁶⁷Zn, in mb (Pyykkö, Mol. Phys. 116, 1328, 2018), the last good to 8%. The cores are frozen, so their polarisation is left out. The atoms described are any H, any hydroxyl's O, the nearest metal to any H on metal and, where electrons are trapped, the nearby metal or pair of metals whose spheres gain most s electrons in r²SCAN. Beside an H, those must also match the metals that hold the electrons in our DFT code. If that leaves no O or no metal, the most changed one is added, which is that within 4 Å whose 1s level the defect moves most, up or down. In, Ga and Zn count as bonded to O within 2.65, 2.35 and 2.5 Å, and to H within 2.45, 2.2 and 2.25, and H to O within 1.3. Against PySCF's r²SCAN with all electrons in 11 small molecules, the gradients at In, Ga and Zn were on average 10 to 12% too small with the usual potentials, and 2 to 4% with semicore ones, which free the next s and p shells. With either they were about 4% too small at O, and 3% too large at H. In four cells of amorphous InGaZnO₄, semicore potentials raised In's by 10%, Ga's by 9% and Zn's by 4%. No value here is corrected for that. In five defects' cells with the usual potentials, a cutoff of 600 eV or four k-points moved an element's in r²SCAN by under 1% on average. No larger cell was tried, and no second code has repeated a film. Against seven measured couplings of Zn, Ga and O in crystalline oxides and hydroxides, r²SCAN's median miss was 20%, which misses our bar of 15%, LAK's 20% and HSE06's 18%. r²SCAN's were 20 to 26% too small at three Ga, 43% at the one Zn, and up to 17% too large at three O. With semicore potentials, which we tried afterwards, its median miss was 18%. We found none at In or H, or in a film."], "members": [{"member": "cell 1, site 151, H 174 (In2Zn)", "r²SCAN": 0.298, "LAK": 0.298, "HSE06": 0.3}, {"member": "cell 2, site 81, H 174 (In3)", "note": "Its form leaves a lasting rearrangement of the film.", "r²SCAN": 0.232, "LAK": 0.231, "HSE06": 0.233}, {"member": "cell 3, site 164, H 174 (In2)", "r²SCAN": 0.253, "LAK": 0.252, "HSE06": 0.254}, {"member": "cell 4, site 76, H 174 (In3)", "r²SCAN": 0.284, "LAK": 0.284, "HSE06": 0.286}, {"member": "cell 5, site 113, H 174 (In2Zn)", "r²SCAN": 0.281, "LAK": 0.281, "HSE06": 0.283}, {"member": "cell 6, site 100, H 174 (In3)", "r²SCAN": 0.153, "LAK": 0.149, "HSE06": 0.153}, {"member": "cell 7, site 101, H 174 (In3)", "r²SCAN": 0.188, "LAK": 0.186, "HSE06": 0.189}], "agreement": {"margin": 0.002, "all methods": {"on_each_member's_sign": {"agree": 7, "disagree": 0}, "on_each_pair's_order": {"agree": 21, "disagree": 0}}, "LAK against r²SCAN": {"on_each_member's_sign": {"agree": 7, "disagree": 0}, "on_each_pair's_order": {"agree": 21, "disagree": 0}, "mean_difference": -0.00114, "mean_absolute_difference_as_percent_of_the_mean_size": 0.5, "mean_absolute_difference_in_changes_between_members_as_percent_of_their_mean_size": 2.5}, "HSE06 against r²SCAN": {"on_each_member's_sign": {"agree": 7, "disagree": 0}, "on_each_pair's_order": {"agree": 21, "disagree": 0}, "mean_difference": 0.00129, "mean_absolute_difference_as_percent_of_the_mean_size": 0.5, "mean_absolute_difference_in_changes_between_members_as_percent_of_their_mean_size": 1.3}}}, {"quantity": "the size of ¹⁷O's C_Q at the most changed O within 4 Å at charge 0, in MHz", "methods_and_checks": ["Plane-wave PAW DFT in VASP 6.6.1, with the potentials In_d, Ga_d_GW, Zn, O and H, at 450 eV, in a periodic amorphous cell of about 72 metal atoms, made self-consistent at the one k-point (¼, ¼, ¼). Each run begins with a rough one in PBEsol, which in a charged cell gives a BRMIX warning, as it starts from neutral atoms. Every run is a single point at a structure that r²SCAN relaxed in our DFT code, in a cell that a learned potential had quenched. A defect's structure is a minimum from a search about one site. It needn't be the lowest there, nor its charge the stable one. The cell has one defect for about 100 O, and a uniform background cancels any charge. Its O are matched to the perfect film's by the least movement, which also names any vacant site, and a distance from the defect is from the nearest of that site and its H. r²SCAN and LAK are meta-GGAs, and HSE06 is a screened hybrid. A quadrupole coupling, as NMR sees it, is C_Q = eQV_zz/h, where V_zz is the largest principal value in size of the electric field gradient at the nucleus, with the atoms at rest and no spin. η is that tensor's asymmetry, from 0 to 1, and near 1 the sign of C_Q means little. Q is 2.85783 for ²H, −25.58 for ¹⁷O, 772 for ¹¹⁵In, 107 for ⁷¹Ga and 122 for ⁶⁷Zn, in mb (Pyykkö, Mol. Phys. 116, 1328, 2018), the last good to 8%. The cores are frozen, so their polarisation is left out. The atoms described are any H, any hydroxyl's O, the nearest metal to any H on metal and, where electrons are trapped, the nearby metal or pair of metals whose spheres gain most s electrons in r²SCAN. Beside an H, those must also match the metals that hold the electrons in our DFT code. If that leaves no O or no metal, the most changed one is added, which is that within 4 Å whose 1s level the defect moves most, up or down. In, Ga and Zn count as bonded to O within 2.65, 2.35 and 2.5 Å, and to H within 2.45, 2.2 and 2.25, and H to O within 1.3. Against PySCF's r²SCAN with all electrons in 11 small molecules, the gradients at In, Ga and Zn were on average 10 to 12% too small with the usual potentials, and 2 to 4% with semicore ones, which free the next s and p shells. With either they were about 4% too small at O, and 3% too large at H. In four cells of amorphous InGaZnO₄, semicore potentials raised In's by 10%, Ga's by 9% and Zn's by 4%. No value here is corrected for that. In five defects' cells with the usual potentials, a cutoff of 600 eV or four k-points moved an element's in r²SCAN by under 1% on average. No larger cell was tried, and no second code has repeated a film. Against seven measured couplings of Zn, Ga and O in crystalline oxides and hydroxides, r²SCAN's median miss was 20%, which misses our bar of 15%, LAK's 20% and HSE06's 18%. r²SCAN's were 20 to 26% too small at three Ga, 43% at the one Zn, and up to 17% too large at three O. With semicore potentials, which we tried afterwards, its median miss was 18%. We found none at In or H, or in a film."], "members": [{"member": "cell 1, site 151, O 129 (In3Zn)", "r²SCAN": 3.5, "LAK": 3.22, "HSE06": 3.8}, {"member": "cell 2, site 81, O 92 (In4)", "r²SCAN": 1.98, "LAK": 1.92, "HSE06": 2.06}, {"member": "cell 3, site 164, O 157 (In4)", "note": "Its form relaxes to another structure in HSE06.", "r²SCAN": 2.27, "LAK": 2.13, "HSE06": 2.42}, {"member": "cell 4, site 76, O 99 (In3)", "r²SCAN": 4.31, "LAK": 3.97, "HSE06": 4.57}, {"member": "cell 5, site 113, O 156 (In4)", "r²SCAN": 2.59, "LAK": 2.52, "HSE06": 2.71}, {"member": "cell 6, site 100, O 122 (In4)", "note": "Its form leaves a lasting rearrangement of the film.", "r²SCAN": 1.92, "LAK": 1.78, "HSE06": 2.08}, {"member": "cell 7, site 101, O 123 (In3Zn)", "r²SCAN": 4.35, "LAK": 4.09, "HSE06": 4.53}, {"member": "cell 7, site 101, from a later search, O 123 (In3Zn)", "note": "Its form leaves a lasting rearrangement of the film.", "r²SCAN": 3.52, "LAK": 3.3, "HSE06": 3.73}], "agreement": {"margin": 0.02, "all methods": {"on_each_member's_sign": {"agree": 8, "disagree": 0}, "on_each_pair's_order": {"agree": 25, "disagree": 2, "too_close_to_tell": 1}}, "LAK against r²SCAN": {"on_each_member's_sign": {"agree": 8, "disagree": 0}, "on_each_pair's_order": {"agree": 27, "disagree": 0, "too_close_to_tell": 1}, "mean_difference": -0.189, "mean_absolute_difference_as_percent_of_the_mean_size": 6.2, "mean_absolute_difference_in_changes_between_members_as_percent_of_their_mean_size": 10.4}, "HSE06 against r²SCAN": {"on_each_member's_sign": {"agree": 8, "disagree": 0}, "on_each_pair's_order": {"agree": 25, "disagree": 1, "too_close_to_tell": 2}, "mean_difference": 0.183, "mean_absolute_difference_as_percent_of_the_mean_size": 6.0, "mean_absolute_difference_in_changes_between_members_as_percent_of_their_mean_size": 7.3}}}, {"quantity": "the size of ¹⁷O's C_Q at a hydroxyl's O at charge +2, in MHz", "methods_and_checks": ["Plane-wave PAW DFT in VASP 6.6.1, with the potentials In_d, Ga_d_GW, Zn, O and H, at 450 eV, in a periodic amorphous cell of about 72 metal atoms, made self-consistent at the one k-point (¼, ¼, ¼). Each run begins with a rough one in PBEsol, which in a charged cell gives a BRMIX warning, as it starts from neutral atoms. Every run is a single point at a structure that r²SCAN relaxed in our DFT code, in a cell that a learned potential had quenched. A defect's structure is a minimum from a search about one site. It needn't be the lowest there, nor its charge the stable one. The cell has one defect for about 100 O, and a uniform background cancels any charge. Its O are matched to the perfect film's by the least movement, which also names any vacant site, and a distance from the defect is from the nearest of that site and its H. r²SCAN and LAK are meta-GGAs, and HSE06 is a screened hybrid. A quadrupole coupling, as NMR sees it, is C_Q = eQV_zz/h, where V_zz is the largest principal value in size of the electric field gradient at the nucleus, with the atoms at rest and no spin. η is that tensor's asymmetry, from 0 to 1, and near 1 the sign of C_Q means little. Q is 2.85783 for ²H, −25.58 for ¹⁷O, 772 for ¹¹⁵In, 107 for ⁷¹Ga and 122 for ⁶⁷Zn, in mb (Pyykkö, Mol. Phys. 116, 1328, 2018), the last good to 8%. The cores are frozen, so their polarisation is left out. The atoms described are any H, any hydroxyl's O, the nearest metal to any H on metal and, where electrons are trapped, the nearby metal or pair of metals whose spheres gain most s electrons in r²SCAN. Beside an H, those must also match the metals that hold the electrons in our DFT code. If that leaves no O or no metal, the most changed one is added, which is that within 4 Å whose 1s level the defect moves most, up or down. In, Ga and Zn count as bonded to O within 2.65, 2.35 and 2.5 Å, and to H within 2.45, 2.2 and 2.25, and H to O within 1.3. Against PySCF's r²SCAN with all electrons in 11 small molecules, the gradients at In, Ga and Zn were on average 10 to 12% too small with the usual potentials, and 2 to 4% with semicore ones, which free the next s and p shells. With either they were about 4% too small at O, and 3% too large at H. In four cells of amorphous InGaZnO₄, semicore potentials raised In's by 10%, Ga's by 9% and Zn's by 4%. No value here is corrected for that. In five defects' cells with the usual potentials, a cutoff of 600 eV or four k-points moved an element's in r²SCAN by under 1% on average. No larger cell was tried, and no second code has repeated a film. Against seven measured couplings of Zn, Ga and O in crystalline oxides and hydroxides, r²SCAN's median miss was 20%, which misses our bar of 15%, LAK's 20% and HSE06's 18%. r²SCAN's were 20 to 26% too small at three Ga, 43% at the one Zn, and up to 17% too large at three O. With semicore potentials, which we tried afterwards, its median miss was 18%. We found none at In or H, or in a film."], "members": [{"member": "cell 1, site 151, O 161 (In2Zn)", "r²SCAN": 6.18, "LAK": 6.57, "HSE06": 6.14}, {"member": "cell 2, site 81, O 96 (In3)", "note": "Its form leaves a lasting rearrangement of the film.", "r²SCAN": 5.63, "LAK": 5.83, "HSE06": 5.67}, {"member": "cell 3, site 164, O 78 (In2)", "r²SCAN": 5.68, "LAK": 5.9, "HSE06": 5.71}, {"member": "cell 4, site 76, O 80 (In3)", "r²SCAN": 6.14, "LAK": 6.57, "HSE06": 6.05}, {"member": "cell 5, site 113, O 76 (In2Zn)", "r²SCAN": 5.77, "LAK": 6.19, "HSE06": 5.73}, {"member": "cell 6, site 100, O 168 (In3)", "r²SCAN": 3.52, "LAK": 3.8, "HSE06": 3.56}, {"member": "cell 7, site 101, O 123 (In3)", "r²SCAN": 3.74, "LAK": 4.05, "HSE06": 3.74}], "agreement": {"margin": 0.02, "all methods": {"on_each_member's_sign": {"agree": 7, "disagree": 0}, "on_each_pair's_order": {"agree": 19, "disagree": 0, "too_close_to_tell": 2}}, "LAK against r²SCAN": {"on_each_member's_sign": {"agree": 7, "disagree": 0}, "on_each_pair's_order": {"agree": 20, "disagree": 0, "too_close_to_tell": 1}, "mean_difference": 0.321, "mean_absolute_difference_as_percent_of_the_mean_size": 6.1, "mean_absolute_difference_in_changes_between_members_as_percent_of_their_mean_size": 9.3}, "HSE06 against r²SCAN": {"on_each_member's_sign": {"agree": 7, "disagree": 0}, "on_each_pair's_order": {"agree": 20, "disagree": 0, "too_close_to_tell": 1}, "mean_difference": -0.00857, "mean_absolute_difference_as_percent_of_the_mean_size": 0.8, "mean_absolute_difference_in_changes_between_members_as_percent_of_their_mean_size": 4.8}}}, {"quantity": "the size of ⁶⁷Zn's C_Q at the nearest metal to an H on metal at charge +2, in MHz", "methods_and_checks": ["Plane-wave PAW DFT in VASP 6.6.1, with the potentials In_d, Ga_d_GW, Zn, O and H, at 450 eV, in a periodic amorphous cell of about 72 metal atoms, made self-consistent at the one k-point (¼, ¼, ¼). Each run begins with a rough one in PBEsol, which in a charged cell gives a BRMIX warning, as it starts from neutral atoms. Every run is a single point at a structure that r²SCAN relaxed in our DFT code, in a cell that a learned potential had quenched. A defect's structure is a minimum from a search about one site. It needn't be the lowest there, nor its charge the stable one. The cell has one defect for about 100 O, and a uniform background cancels any charge. Its O are matched to the perfect film's by the least movement, which also names any vacant site, and a distance from the defect is from the nearest of that site and its H. r²SCAN and LAK are meta-GGAs, and HSE06 is a screened hybrid. A quadrupole coupling, as NMR sees it, is C_Q = eQV_zz/h, where V_zz is the largest principal value in size of the electric field gradient at the nucleus, with the atoms at rest and no spin. η is that tensor's asymmetry, from 0 to 1, and near 1 the sign of C_Q means little. Q is 2.85783 for ²H, −25.58 for ¹⁷O, 772 for ¹¹⁵In, 107 for ⁷¹Ga and 122 for ⁶⁷Zn, in mb (Pyykkö, Mol. Phys. 116, 1328, 2018), the last good to 8%. The cores are frozen, so their polarisation is left out. The atoms described are any H, any hydroxyl's O, the nearest metal to any H on metal and, where electrons are trapped, the nearby metal or pair of metals whose spheres gain most s electrons in r²SCAN. Beside an H, those must also match the metals that hold the electrons in our DFT code. If that leaves no O or no metal, the most changed one is added, which is that within 4 Å whose 1s level the defect moves most, up or down. In, Ga and Zn count as bonded to O within 2.65, 2.35 and 2.5 Å, and to H within 2.45, 2.2 and 2.25, and H to O within 1.3. Against PySCF's r²SCAN with all electrons in 11 small molecules, the gradients at In, Ga and Zn were on average 10 to 12% too small with the usual potentials, and 2 to 4% with semicore ones, which free the next s and p shells. With either they were about 4% too small at O, and 3% too large at H. In four cells of amorphous InGaZnO₄, semicore potentials raised In's by 10%, Ga's by 9% and Zn's by 4%. No value here is corrected for that. In five defects' cells with the usual potentials, a cutoff of 600 eV or four k-points moved an element's in r²SCAN by under 1% on average. No larger cell was tried, and no second code has repeated a film. Against seven measured couplings of Zn, Ga and O in crystalline oxides and hydroxides, r²SCAN's median miss was 20%, which misses our bar of 15%, LAK's 20% and HSE06's 18%. r²SCAN's were 20 to 26% too small at three Ga, 43% at the one Zn, and up to 17% too large at three O. With semicore potentials, which we tried afterwards, its median miss was 18%. We found none at In or H, or in a film."], "members": [{"member": "cell 1, site 151, Zn 68 (3 O and 1 H)", "r²SCAN": 22.0, "LAK": 22.4, "HSE06": 22.3}, {"member": "cell 3, site 164, Zn 60 (3 O and 1 H)", "r²SCAN": 17.2, "LAK": 17.7, "HSE06": 17.9}, {"member": "cell 6, site 100, Zn 69 (3 O and 1 H)", "r²SCAN": 11.1, "LAK": 11.3, "HSE06": 11.4}], "agreement": {"margin": 0.2, "all methods": {"on_each_member's_sign": {"agree": 3, "disagree": 0}, "on_each_pair's_order": {"agree": 3, "disagree": 0}}, "LAK against r²SCAN": {"on_each_member's_sign": {"agree": 3, "disagree": 0}, "on_each_pair's_order": {"agree": 3, "disagree": 0}, "mean_difference": 0.367, "mean_absolute_difference_as_percent_of_the_mean_size": 2.2, "mean_absolute_difference_in_changes_between_members_as_percent_of_their_mean_size": 2.8}, "HSE06 against r²SCAN": {"on_each_member's_sign": {"agree": 3, "disagree": 0}, "on_each_pair's_order": {"agree": 3, "disagree": 0}, "mean_difference": 0.433, "mean_absolute_difference_as_percent_of_the_mean_size": 2.6, "mean_absolute_difference_in_changes_between_members_as_percent_of_their_mean_size": 3.7}}}, {"quantity": "the size of ⁶⁷Zn's C_Q at the nearest metal to an H on metal at charge 0, in MHz", "methods_and_checks": ["Plane-wave PAW DFT in VASP 6.6.1, with the potentials In_d, Ga_d_GW, Zn, O and H, at 450 eV, in a periodic amorphous cell of about 72 metal atoms, made self-consistent at the one k-point (¼, ¼, ¼). Each run begins with a rough one in PBEsol, which in a charged cell gives a BRMIX warning, as it starts from neutral atoms. Every run is a single point at a structure that r²SCAN relaxed in our DFT code, in a cell that a learned potential had quenched. A defect's structure is a minimum from a search about one site. It needn't be the lowest there, nor its charge the stable one. The cell has one defect for about 100 O, and a uniform background cancels any charge. Its O are matched to the perfect film's by the least movement, which also names any vacant site, and a distance from the defect is from the nearest of that site and its H. r²SCAN and LAK are meta-GGAs, and HSE06 is a screened hybrid. A quadrupole coupling, as NMR sees it, is C_Q = eQV_zz/h, where V_zz is the largest principal value in size of the electric field gradient at the nucleus, with the atoms at rest and no spin. η is that tensor's asymmetry, from 0 to 1, and near 1 the sign of C_Q means little. Q is 2.85783 for ²H, −25.58 for ¹⁷O, 772 for ¹¹⁵In, 107 for ⁷¹Ga and 122 for ⁶⁷Zn, in mb (Pyykkö, Mol. Phys. 116, 1328, 2018), the last good to 8%. The cores are frozen, so their polarisation is left out. The atoms described are any H, any hydroxyl's O, the nearest metal to any H on metal and, where electrons are trapped, the nearby metal or pair of metals whose spheres gain most s electrons in r²SCAN. Beside an H, those must also match the metals that hold the electrons in our DFT code. If that leaves no O or no metal, the most changed one is added, which is that within 4 Å whose 1s level the defect moves most, up or down. In, Ga and Zn count as bonded to O within 2.65, 2.35 and 2.5 Å, and to H within 2.45, 2.2 and 2.25, and H to O within 1.3. Against PySCF's r²SCAN with all electrons in 11 small molecules, the gradients at In, Ga and Zn were on average 10 to 12% too small with the usual potentials, and 2 to 4% with semicore ones, which free the next s and p shells. With either they were about 4% too small at O, and 3% too large at H. In four cells of amorphous InGaZnO₄, semicore potentials raised In's by 10%, Ga's by 9% and Zn's by 4%. No value here is corrected for that. In five defects' cells with the usual potentials, a cutoff of 600 eV or four k-points moved an element's in r²SCAN by under 1% on average. No larger cell was tried, and no second code has repeated a film. Against seven measured couplings of Zn, Ga and O in crystalline oxides and hydroxides, r²SCAN's median miss was 20%, which misses our bar of 15%, LAK's 20% and HSE06's 18%. r²SCAN's were 20 to 26% too small at three Ga, 43% at the one Zn, and up to 17% too large at three O. With semicore potentials, which we tried afterwards, its median miss was 18%. We found none at In or H, or in a film."], "members": [{"member": "cell 1, site 151, Zn 68 (3 O and 2 H)", "r²SCAN": 14.7, "LAK": 15.2, "HSE06": 15.3}, {"member": "cell 3, site 164, Zn 60 (4 O and 1 H)", "note": "Its form relaxes to another structure in HSE06.", "r²SCAN": 13.0, "LAK": 13.3, "HSE06": 13.3}, {"member": "cell 6, site 100, Zn 69 (3 O and 1 H)", "note": "Its form leaves a lasting rearrangement of the film.", "r²SCAN": 12.8, "LAK": 13.2, "HSE06": 13.4}], "agreement": {"margin": 0.2, "all methods": {"on_each_member's_sign": {"agree": 3, "disagree": 0}, "on_each_pair's_order": {"agree": 2, "disagree": 0, "too_close_to_tell": 1}}, "LAK against r²SCAN": {"on_each_member's_sign": {"agree": 3, "disagree": 0}, "on_each_pair's_order": {"agree": 2, "disagree": 0, "too_close_to_tell": 1}, "mean_difference": 0.4, "mean_absolute_difference_as_percent_of_the_mean_size": 3.0, "mean_absolute_difference_in_changes_between_members_as_percent_of_their_mean_size": 10.5}, "HSE06 against r²SCAN": {"on_each_member's_sign": {"agree": 3, "disagree": 0}, "on_each_pair's_order": {"agree": 2, "disagree": 0, "too_close_to_tell": 1}, "mean_difference": 0.5, "mean_absolute_difference_as_percent_of_the_mean_size": 3.7, "mean_absolute_difference_in_changes_between_members_as_percent_of_their_mean_size": 15.8}}}, {"quantity": "the size of ¹¹⁵In's C_Q at the nearest metal to an H on metal at charge 0, in MHz", "methods_and_checks": ["Plane-wave PAW DFT in VASP 6.6.1, with the potentials In_d, Ga_d_GW, Zn, O and H, at 450 eV, in a periodic amorphous cell of about 72 metal atoms, made self-consistent at the one k-point (¼, ¼, ¼). Each run begins with a rough one in PBEsol, which in a charged cell gives a BRMIX warning, as it starts from neutral atoms. Every run is a single point at a structure that r²SCAN relaxed in our DFT code, in a cell that a learned potential had quenched. A defect's structure is a minimum from a search about one site. It needn't be the lowest there, nor its charge the stable one. The cell has one defect for about 100 O, and a uniform background cancels any charge. Its O are matched to the perfect film's by the least movement, which also names any vacant site, and a distance from the defect is from the nearest of that site and its H. r²SCAN and LAK are meta-GGAs, and HSE06 is a screened hybrid. A quadrupole coupling, as NMR sees it, is C_Q = eQV_zz/h, where V_zz is the largest principal value in size of the electric field gradient at the nucleus, with the atoms at rest and no spin. η is that tensor's asymmetry, from 0 to 1, and near 1 the sign of C_Q means little. Q is 2.85783 for ²H, −25.58 for ¹⁷O, 772 for ¹¹⁵In, 107 for ⁷¹Ga and 122 for ⁶⁷Zn, in mb (Pyykkö, Mol. Phys. 116, 1328, 2018), the last good to 8%. The cores are frozen, so their polarisation is left out. The atoms described are any H, any hydroxyl's O, the nearest metal to any H on metal and, where electrons are trapped, the nearby metal or pair of metals whose spheres gain most s electrons in r²SCAN. Beside an H, those must also match the metals that hold the electrons in our DFT code. If that leaves no O or no metal, the most changed one is added, which is that within 4 Å whose 1s level the defect moves most, up or down. In, Ga and Zn count as bonded to O within 2.65, 2.35 and 2.5 Å, and to H within 2.45, 2.2 and 2.25, and H to O within 1.3. Against PySCF's r²SCAN with all electrons in 11 small molecules, the gradients at In, Ga and Zn were on average 10 to 12% too small with the usual potentials, and 2 to 4% with semicore ones, which free the next s and p shells. With either they were about 4% too small at O, and 3% too large at H. In four cells of amorphous InGaZnO₄, semicore potentials raised In's by 10%, Ga's by 9% and Zn's by 4%. No value here is corrected for that. In five defects' cells with the usual potentials, a cutoff of 600 eV or four k-points moved an element's in r²SCAN by under 1% on average. No larger cell was tried, and no second code has repeated a film. Against seven measured couplings of Zn, Ga and O in crystalline oxides and hydroxides, r²SCAN's median miss was 20%, which misses our bar of 15%, LAK's 20% and HSE06's 18%. r²SCAN's were 20 to 26% too small at three Ga, 43% at the one Zn, and up to 17% too large at three O. With semicore potentials, which we tried afterwards, its median miss was 18%. We found none at In or H, or in a film."], "members": [{"member": "cell 2, site 81, In 30 (4 O and 2 H)", "r²SCAN": 215.0, "LAK": 213.0, "HSE06": 228.0}, {"member": "cell 2, site 81, In 57 (4 O and 1 H)", "r²SCAN": 291.0, "LAK": 288.0, "HSE06": 304.0}, {"member": "cell 3, site 164, In 45 (5 O and 1 H)", "note": "Its form relaxes to another structure in HSE06.", "r²SCAN": 397.0, "LAK": 398.0, "HSE06": 421.0}, {"member": "cell 4, site 76, In 35 (5 O and 1 H)", "r²SCAN": 335.0, "LAK": 334.0, "HSE06": 350.0}, {"member": "cell 4, site 76, In 8 (4 O and 1 H)", "r²SCAN": 304.0, "LAK": 299.0, "HSE06": 316.0}, {"member": "cell 5, site 113, In 13 (4 O and 1 H)", "r²SCAN": 250.0, "LAK": 248.0, "HSE06": 264.0}, {"member": "cell 5, site 113, In 50 (4 O and 1 H)", "r²SCAN": 138.0, "LAK": 136.0, "HSE06": 146.0}, {"member": "cell 6, site 100, In 9 (4 O and 1 H)", "note": "Its form leaves a lasting rearrangement of the film.", "r²SCAN": 366.0, "LAK": 363.0, "HSE06": 385.0}, {"member": "cell 7, site 101, In 21 (4 O and 1 H)", "r²SCAN": 258.0, "LAK": 256.0, "HSE06": 268.0}, {"member": "cell 7, site 101, In 32 (3 O and 2 H)", "r²SCAN": 181.0, "LAK": 179.0, "HSE06": 191.0}, {"member": "cell 7, site 101, from a later search, In 21 (5 O and 1 H)", "note": "Its form leaves a lasting rearrangement of the film.", "r²SCAN": 177.0, "LAK": 176.0, "HSE06": 184.0}, {"member": "cell 7, site 101, from a later search, In 32 (3 O and 2 H)", "note": "Its form leaves a lasting rearrangement of the film.", "r²SCAN": 188.0, "LAK": 185.0, "HSE06": 195.0}], "agreement": {"margin": 2.0, "all methods": {"on_each_member's_sign": {"agree": 12, "disagree": 0}, "on_each_pair's_order": {"agree": 66, "disagree": 0}}, "LAK against r²SCAN": {"on_each_member's_sign": {"agree": 12, "disagree": 0}, "on_each_pair's_order": {"agree": 66, "disagree": 0}, "mean_difference": -2.08, "mean_absolute_difference_as_percent_of_the_mean_size": 0.9, "mean_absolute_difference_in_changes_between_members_as_percent_of_their_mean_size": 1.6}, "HSE06 against r²SCAN": {"on_each_member's_sign": {"agree": 12, "disagree": 0}, "on_each_pair's_order": {"agree": 66, "disagree": 0}, "mean_difference": 12.7, "mean_absolute_difference_as_percent_of_the_mean_size": 4.9, "mean_absolute_difference_in_changes_between_members_as_percent_of_their_mean_size": 5.8}}}, {"quantity": "the size of ¹¹⁵In's C_Q at the nearest metal to an H on metal at charge +2, in MHz", "methods_and_checks": ["Plane-wave PAW DFT in VASP 6.6.1, with the potentials In_d, Ga_d_GW, Zn, O and H, at 450 eV, in a periodic amorphous cell of about 72 metal atoms, made self-consistent at the one k-point (¼, ¼, ¼). Each run begins with a rough one in PBEsol, which in a charged cell gives a BRMIX warning, as it starts from neutral atoms. Every run is a single point at a structure that r²SCAN relaxed in our DFT code, in a cell that a learned potential had quenched. A defect's structure is a minimum from a search about one site. It needn't be the lowest there, nor its charge the stable one. The cell has one defect for about 100 O, and a uniform background cancels any charge. Its O are matched to the perfect film's by the least movement, which also names any vacant site, and a distance from the defect is from the nearest of that site and its H. r²SCAN and LAK are meta-GGAs, and HSE06 is a screened hybrid. A quadrupole coupling, as NMR sees it, is C_Q = eQV_zz/h, where V_zz is the largest principal value in size of the electric field gradient at the nucleus, with the atoms at rest and no spin. η is that tensor's asymmetry, from 0 to 1, and near 1 the sign of C_Q means little. Q is 2.85783 for ²H, −25.58 for ¹⁷O, 772 for ¹¹⁵In, 107 for ⁷¹Ga and 122 for ⁶⁷Zn, in mb (Pyykkö, Mol. Phys. 116, 1328, 2018), the last good to 8%. The cores are frozen, so their polarisation is left out. The atoms described are any H, any hydroxyl's O, the nearest metal to any H on metal and, where electrons are trapped, the nearby metal or pair of metals whose spheres gain most s electrons in r²SCAN. Beside an H, those must also match the metals that hold the electrons in our DFT code. If that leaves no O or no metal, the most changed one is added, which is that within 4 Å whose 1s level the defect moves most, up or down. In, Ga and Zn count as bonded to O within 2.65, 2.35 and 2.5 Å, and to H within 2.45, 2.2 and 2.25, and H to O within 1.3. Against PySCF's r²SCAN with all electrons in 11 small molecules, the gradients at In, Ga and Zn were on average 10 to 12% too small with the usual potentials, and 2 to 4% with semicore ones, which free the next s and p shells. With either they were about 4% too small at O, and 3% too large at H. In four cells of amorphous InGaZnO₄, semicore potentials raised In's by 10%, Ga's by 9% and Zn's by 4%. No value here is corrected for that. In five defects' cells with the usual potentials, a cutoff of 600 eV or four k-points moved an element's in r²SCAN by under 1% on average. No larger cell was tried, and no second code has repeated a film. Against seven measured couplings of Zn, Ga and O in crystalline oxides and hydroxides, r²SCAN's median miss was 20%, which misses our bar of 15%, LAK's 20% and HSE06's 18%. r²SCAN's were 20 to 26% too small at three Ga, 43% at the one Zn, and up to 17% too large at three O. With semicore potentials, which we tried afterwards, its median miss was 18%. We found none at In or H, or in a film."], "members": [{"member": "cell 2, site 81, In 57 (4 O and 1 H)", "note": "Its form leaves a lasting rearrangement of the film.", "r²SCAN": 116.0, "LAK": 114.0, "HSE06": 125.0}, {"member": "cell 4, site 76, In 8 (4 O and 1 H)", "r²SCAN": 279.0, "LAK": 275.0, "HSE06": 290.0}, {"member": "cell 5, site 113, In 50 (4 O and 1 H)", "r²SCAN": 131.0, "LAK": 129.0, "HSE06": 140.0}, {"member": "cell 7, site 101, In 22 (4 O and 1 H)", "r²SCAN": 155.0, "LAK": 153.0, "HSE06": 161.0}], "agreement": {"margin": 2.0, "all methods": {"on_each_member's_sign": {"agree": 4, "disagree": 0}, "on_each_pair's_order": {"agree": 6, "disagree": 0}}, "LAK against r²SCAN": {"on_each_member's_sign": {"agree": 4, "disagree": 0}, "on_each_pair's_order": {"agree": 6, "disagree": 0}, "mean_difference": -2.5, "mean_absolute_difference_as_percent_of_the_mean_size": 1.5, "mean_absolute_difference_in_changes_between_members_as_percent_of_their_mean_size": 1.2}, "HSE06 against r²SCAN": {"on_each_member's_sign": {"agree": 4, "disagree": 0}, "on_each_pair's_order": {"agree": 6, "disagree": 0}, "mean_difference": 8.75, "mean_absolute_difference_as_percent_of_the_mean_size": 5.1, "mean_absolute_difference_in_changes_between_members_as_percent_of_their_mean_size": 2.9}}}]}